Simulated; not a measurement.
{"formula": "Rh3Sb", "space_group": "P6_3/mmc", "property": "relaxed structure and formation energy", "method": {"name": "r²SCAN", "program": "dft", "known_error": "On compounds other than oxides and halides in our tests, it missed measured formation enthalpies by 0.06 eV per atom and volumes by 1.6% on average. Its competing phases and elements may have used any of our builds. Put on one zero, their energies agreed within 0.13 meV per atom in nine of ten, but about one magnetic run in fifty ended in another state."}, "notes": ["A learned potential took the relaxation's first steps, and DFT finished it. No distortion of lower symmetry was looked for, except any that an order of spins or orbitals brings, so the crystal may be unstable against one.", "The values with spin–orbit coupling rest on a further run, with no atom moved. All the others leave it out.", "The hull is built from a list of measured and predicted phases of these elements, in the same method. Most of those were relaxed by a learned potential and then loosely by DFT, which in a few left the potential's cell as it was.", "In our tests the cohesive energies of 22 transition metals missed by 0.4 eV per atom on average, and a compound carries its elements' errors in proportion.", "The states at the Fermi level are averaged over about 0.1 eV.", "The formation energy is relative to fcc Rh and rhombohedral Sb."], "structure": {"cell": {"a": 5.609, "c": 4.448}, "sites": [["Rh", "6h", 0.8364, 0.6728, 0.25], ["Sb", "2c", "1/3", "2/3", 0.25]], "relaxed_in": "r²SCAN", "before_relaxation": {"source": "a calculated one from the Alexandria database", "space_group": "P6_3/mmc", "cell": {"a": 5.66, "c": 4.491}, "sites": [["Rh", "6h", 0.8358, 0.6716, 0.25], ["Sb", "2c", "1/3", "2/3", 0.25]]}}, "values": {"formation_energy_eV_per_atom": -0.22, "energy_above_hull_meV_per_atom": 61, "cohesive_energy_eV_per_atom": 4.94, "band_gap_eV": 0.0, "states_at_fermi_level_per_eV_per_atom": 0.71, "unenhanced_sommerfeld_coefficient_mJ_per_K2_per_mol_of_atoms": 1.68, "density_g_per_cm3": 11.8, "volume_Å3_per_atom": 15.15, "magnetic_order": "none", "formation_energy_with_spin_orbit_eV_per_atom": -0.213, "band_gap_with_spin_orbit_eV": 0.0, "states_at_fermi_level_with_spin_orbit_per_eV_per_atom": 0.74, "dimensions_of_bonding": 3, "is_polar": false, "nearest_neighbours_Å": {"Rh–Rh": 2.73, "Rh–Sb": 2.77}, "neighbours": {"Rh": "8 Rh (4 at 2.73, 2 at 2.75 and 2 at 2.86 Å) and 4 Sb (2 at 2.77 and 2 at 2.80 Å) [anticuboctahedron]", "Sb": "12 Rh (6 at 2.77 and 6 at 2.80 Å) [anticuboctahedron]"}, "shortest_distances_of_other_pairs_Å": {"Sb–Sb": 3.93}, "lowest_mixture_of_other_formulas": [{"formula": "Rh3Sb2", "space_group": "Cmcm", "share_of_atoms": 0.625, "formation_energy_eV_per_atom": -0.449, "structure_is_from": "our own calculations"}, {"formula": "Rh", "share_of_atoms": 0.375}], "energy_above_that_mixture_meV_per_atom": 61}, "notes_on_the_results": {"notes": ["Another structure of this formula, one from the Materials Project in space group Pm-3m, lies 52 meV per atom below the crystal. That structure has a formation energy of −0.271 eV per atom and 15.1 Å³ per atom, and is listed with 4 atoms in its primitive cell. On its own mesh of k-points, that structure's gap is zero in r²SCAN.", "No lower state came from starting with parallel or opposed spins. The first, coarse run had moments, which died in the relaxation."]}, "run_times": {"relaxation_and_ground_state": ["The learned potential PET-MAD, first guess at the structure, which DFT may not use (8 atoms): 12 s on 4 vCPUs (AMD EPYC).", "r²SCAN single point, 10 runs (8 atoms): from 7 s (392 k-points, light settings) to 33 s (392 k-points, spin-polarised, light settings) on 4 vCPUs (Intel Xeon), summing to 2.8 min.", "r²SCAN single point, 2 runs (16 atoms, 192 k-points, spin-polarised, light settings): 9 to 12 s each on 16 vCPUs (AMD EPYC).", "r²SCAN relaxation, 2 runs (8 atoms, 441 k-points, spin-polarised, 7 steps): 12 to 20 s each on 16 vCPUs.", "r²SCAN single point with band energies (8 atoms, 441 k-points, bands at 166 k-points): 22 s on 4 vCPUs (Intel Xeon).", "r²SCAN single point with density of states (8 atoms, 175 k-points, 1,400-point k-mesh for the density of states): 17 s on 4 vCPUs (Intel Xeon).", "r²SCAN+SOC single point with density of states (8 atoms, 175 k-points, 1,400-point k-mesh for the density of states): 13 s on 16 vCPUs (AMD EPYC).", "Together these used 32 vCPU-minutes."]}}